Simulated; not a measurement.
{"formula": "GdN", "space_group": "Fm-3m", "property": "relaxed structure and ground state", "method": {"name": "vdW-DF3-opt2", "program": "VASP 6.6.1", "in_general": "The crystal is relaxed with density functional theory in VASP, a plane-wave PAW code, using vdW-DF3-opt2, a nonlocal van der Waals functional, with spin. DFT starts from a learned potential's guess (PET-MAD or PET-OMat) where that lies near the starting structure, and from the starting structure too where the guess goes far. A few collinear magnetic orders are tried wherever a moment survives, and the relaxation keeps the starting symmetry unless such an order lowers it. All this is at 0 K, for perfectly ordered crystals, without zero-point energy, spin–orbit coupling or a Hubbard U. VASP gives the energies, forces and stresses, and our own optimiser moves the atoms and the cell, with the stress corrected for the finite cutoff."}, "caution": "Some of these results are doubtful; see the notes after them.", "values": {"volume_Å3_per_atom": 15.21, "density_g_per_cm3": 9.35, "formation_energy_eV_per_atom": -1.787, "band_gap_eV": 0.0, "magnetic_order": "ferromagnetic", "net_spin_moment_μB_per_formula_unit": 7.0, "largest_atomic_spin_moment_μB": 6.86}, "structure": {"cell": {"a": 4.955}, "sites": [["Gd", "4a", 0, 0, 0], ["N", "4b", 0.5, 0.5, 0.5]], "relaxed_in": "vdW-DF3-opt2", "starting_structure": "a measured one from the Crystallography Open Database", "before_relaxation": {"space_group": "Fm-3m", "cell": {"a": 4.999}, "sites": [["Gd", "4a", 0, 0, 0], ["N", "4b", 0.5, 0.5, 0.5]]}}, "measured": ["Measured at an unlisted temperature: a = 4.999 Å (Wyckoff, Crystal Structures, volume 1, 1963; COD 9008638). The relaxed volume is 2.6% smaller."], "notes_on_the_results": {"notes": ["Relaxed GdN: space group Fm-3m, 2 atoms in the primitive cell, 15.21 Å³ per atom, 9.35 g/cm³", "Neighbours: Gd has 6 N at 2.48 Å and 12 Gd at 3.50 Å [GdN₆ octahedron]. N has 6 Gd at 2.48 Å.", "Formation energy: −1.787 eV per atom, from hcp Gd (space group P6_3/mmc, antiferromagnetic in vdW-DF3-opt2, unlike the real metal) and N₂ molecules.", "Magnetism: undecided, since the lowest states are too close to rank with confidence. One has opposed spins and no net moment, and the results here are for another, which is ferromagnetic, with a net moment of 7.00 μB per formula unit (μ₀M = 2.682 T). The pairs that N bridges at over 140° are Gd–N–Gd at 4.96 Å (180°). The moments within atomic spheres, whose radii are about 0.4 of each atom's shortest bond and so grow with it, are Gd 6.86, N −0.09 μB.", "This is the lowest state found from five collinear starts. On the structure relaxed from parallel spins, rougher runs with fewer k-points give the states these energies in meV per Gd, by the share of Gd–Gd pairs that are opposed: parallel, 0; 1/3 at 3.50 Å and 1/3 at 4.96 Å, +3.6; 2/3 at 3.50 Å and none at 4.96 Å, +4.2; 2/3 at 3.50 Å and 1/3 at 4.96 Å, +6.5; half at 3.50 Å and all at 4.96 Å, +7.4. With each relaxed and with the full k-points, the best other state of short period lies 3.6 meV per Gd higher. An order that turns over less often, as with two layers up and two down, or unevenly, as with one spin in four, lies closer to parallel spins, at +3.2 meV per Gd with the full k-points, but isn't counted as the best other state.", "Band gap (vdW-DF3-opt2): none, as the valence and conduction bands overlap, by at least 0.51 eV. The density of states at the Fermi level, averaged over about 0.1 eV, is 0.04 per eV per atom. Its spin polarisation is 95%, in favour of the majority spin. It is a half-metal: the minority spin has a gap of 0.96 eV, with the Fermi level 0.87 eV above the gap's lower edge."]}, "run_times": {"this_calculation": ["VASP, vdW-DF3-opt2 single point, 8 runs (spin-polarised): from 20 s (2 atoms, 6×6×6 k-mesh, light settings) to 6.4 min (8 atoms, 1,024 k-points) on 16 vCPUs, summing to 16 min.", "The learned potential PET-OMat, finite-difference Hessian to precondition DFT's relaxation, 4 runs: from 8 s (2 atoms) to 11 s (8 atoms) on 4 vCPUs (Intel Xeon), summing to 38 s.", "VASP, vdW-DF3-opt2 relaxation, 5 runs (spin-polarised, 3 steps): from 92 s (2 atoms, 12×12×12 k-mesh) to 12 min (8 atoms, 1,024 k-points) on 16 vCPUs, summing to 24 min.", "VASP, vdW-DF3-opt2 single point with band energies (2 atoms, 16×16×16 k-mesh, bands at 529 k-points, spin-polarised): 98 s on 16 vCPUs (AMD EPYC).", "Together these used 11 vCPU-hours."]}}